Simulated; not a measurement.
{"formula": "Mg4IrAu3", "space_group": "P4/mmm", "property": "optical response and colour of a metal", "method": {"name": "r²SCAN", "program": "dft", "known_error": "In our tests on 21 metals, its reflectance near 633 nm missed the measured one by 4 percentage points in the median, but by 19 to 28 in copper, TiN and AuAl₂, and in an earlier test by 38 in VN."}, "notes": ["The spectrum is that of independent particles, without local fields or spin–orbit coupling. The free electrons' damping isn't calculated, but taken as 0.1 eV. The transitions between bands are smeared by 0.1 eV, and their lifetimes, which would smooth peaks and dips, are left out.", "A reflectance is a flat surface's at normal incidence, and the colour is that of its mirror reflection in daylight. They and ε are means over polarisations. The film is free-standing and has that mean ε, and the sunlight is AM1.5G. The sphere is far smaller than the wavelength, and a value for a range is a mean over photon energy.", "r²SCAN puts the filled d bands of Au too high, so any transitions from them begin too low, in a true metal by some tenths of an eV.", "The lowest plasmon is taken as the first energy at which ε₁ rises through zero with an ε₂ under 2, or under 5 if that zero is sharp. The strongest peak of energy loss can lie far higher. Over 8 eV ε₁ often grazes zero, so the plasmon can be many eV wide, and another zero could have counted. Its energy hasn't been tested against measurement."], "values": {"unscreened_plasma_energy_of_free_electrons_eV": 6.45, "least_unscreened_plasma_energy_over_polarisations_eV": 6.26, "polarisation_of_plasmon_and_onset": "none, as they are those of the mean ε", "lowest_plasmon_eV": 14.64, "interband_onset_eV": null, "reflectance_percent": {"450 nm": 73, "550 nm": 76, "633 nm": 79, "650 nm": 79}, "permittivity_at_633_nm": {"ε1": -22, "ε2": 17}, "interband_ε2": {"0.5 eV": 75, "0.75 eV": 51, "1 eV": 51, "1.25 eV": 45, "1.5 eV": 32, "2 eV": 15, "3 eV": 6.1, "5 eV": 3.0}, "plasmonic_quality_−ε1/ε2_at_633_nm": 1.3, "colour_CIELAB": {"L*": 90, "a*": 0, "b*": 2, "C*": 2}, "sunlight_absorbed_by_an_opaque_piece_percent": 22, "daylight_through_a_10_nm_film_percent": 24, "width_of_hyperbolic_range_eV": 0.0, "absorption_of_a_small_sphere_in_water_um2_per_um3": {"400 to 700 nm": 14, "700 to 1350 nm": 2.6}, "mean_interband_ε2_from_800_to_2500_nm": 48}, "structure": {"cell": {"a": 3.209, "c": 12.993}, "sites": [["Mg", "2g", 0, 0, 0.1112], ["Mg", "2g", 0, 0, 0.37], ["Ir", "1c", 0.5, 0.5, 0], ["Au", "1d", 0.5, 0.5, 0.5], ["Au", "2h", 0.5, 0.5, 0.2401]], "relaxed_in": "r²SCAN", "starting_structure": "a calculated one from the Alexandria database"}, "ground_state": {"method": "r²SCAN", "program": "dft", "energy_above_hull_meV_per_atom": 6, "magnetic_order": "none"}, "notes_on_the_results": {"notes": ["The free electrons' plasma energy is 6.45 eV (6.5 across c and 6.3 along c). The mean ε₁ first rises through zero at 6.96 eV, but with an ε₂ of 2.7 that is too damped to count as a plasmon. With such a loss a zero counts only if its width is under a fifth of its energy, and this one's width is more than that energy. The lowest zero that is sharp, or has little loss, is the plasmon at 14.64 eV.", "Up to 8 eV, the mean ε₂ of the transitions between bands has a local peak of 3.7 at 5.8 eV. It is already over 1 at 0.3 eV, the lowest energy that is looked at, so no onset is given. A clear window, in which it stays under 1 just above the plasmon, is looked for only where the plasmon lies under 5 eV.", "At 633 nm, depending on the polarisation, it reflects 77% across c and 83% along c, a contrast of 6 points.", "Between 0.5 and 5 eV, a small sphere of it in water absorbs with its most prominent peak at 4.45 eV, where its cross-section for each volume is 140 μm² per μm³ and ε is −2.8 + 2.8i for the polarisation that absorbs most. The sphere's plasmon needs ε₁ near −3.5 and a small ε₂.", "From 6.91 eV to 7.04 eV, ε₁ is negative for one polarisation and positive for another. But to count as hyperbolic it has to be larger in size than ε₂ in both, and no such range is 0.05 eV wide. Within that stretch it comes nearest at 6.99 eV, where ε is 0.06 + 2.8i across c and −0.05 + 2.5i along c."]}, "run_times": {"this_property": ["r²SCAN single point with independent-particle optics (8 atoms, 484 k-points, 242-point k-mesh for the optics, 105 bands, k·p interpolation between the k-points): 58 s on 4 vCPUs (AMD EPYC)."]}}